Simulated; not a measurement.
{"formula": "DyCu2InO4", "space_group": "P-3m1", "property": "relaxed structure and formation energy", "method": {"name": "r²SCAN", "program": "our DFT code", "known_error": "On compounds of trivalent lanthanides with 4f in the core in our tests, it missed measured volumes by 1.5% and five formation enthalpies by 0.1 eV per atom on average. Its competing phases and elements may have used any of our builds. Put on one zero, their energies agreed within 0.13 meV per atom in nine of ten, but about one magnetic run in fifty ended in another state."}, "notes": ["A learned potential took the relaxation's first steps, and DFT finished it. No distortion of lower symmetry was looked for, except any that an order of spins or orbitals brings, so the crystal may be unstable against one.", "The hull is built from a list of measured and predicted phases of these elements, in the same method. Most of those were relaxed by a learned potential and then loosely by DFT, which in a few left the potential's cell as it was.", "A label such as O1 counts that element's sites, in the structure's order.", "Our list of phases has no other structure of this formula, so none was compared.", "Dy is calculated as trivalent, with its 4f electrons held in the core, so their moment and levels are left out. Its PAW file is pslibrary's, regenerated with an added f projector that was set by agreement with VASP.", "Holding 4f in the core leaves false steps in formation energy from one lanthanide to the next. In our tests against measurement, and relative to La₂O₃, the sesquioxides in plain r²SCAN are bound too weakly by 0.4 eV for each Pr, 0.25 for Nd and 0.1 for Sm, and too strongly by up to 0.1 for Tb to Er and 0.2 for Tm. Gd's and Lu's, with 4f in the valence, are 0.15 and 0.2 too weak on that scale. The steps are smaller in alloys. The energy above the hull mostly cancels these steps. r²SCAN binds monovalent Cu in oxides too weakly against divalent Cu and the metal, by about 0.1 eV for each Cu atom in our test against measurement. So it makes Cu₂O unstable against CuO and Cu, though the real one is stable. A frozen 4f shell overstates the lanthanides' contraction. In our r²SCAN tests against measured cells, insulators' volumes were typically 2% too large with Pr or Nd and 1 to 2% too small with Dy to Tm, against 0.5% too large with Y, La or Lu.", "r²SCAN puts Cu's and Ag's filled d levels too high, so such a compound's gap is typically 0.8 to 1.5 eV too narrow, and can close."], "structure": {"cell": {"a": 3.427, "c": 11.421}, "sites": [["Dy", "1a", 0, 0, 0], ["Cu", "2d", "1/3", "2/3", 0.2527], ["In", "1b", 0, 0, 0.5], ["O", "2d", "1/3", "2/3", 0.0942], ["O", "2d", "1/3", "2/3", 0.4124]], "relaxed_in": "r²SCAN", "before_relaxation": {"source": "a calculated one from the Open Quantum Materials Database", "space_group": "P-3m1", "cell": {"a": 3.413, "c": 11.512}, "sites": [["Dy", "1a", 0, 0, 0], ["Cu", "2d", "1/3", "2/3", 0.2519], ["In", "1b", 0, 0, 0.5], ["O", "2d", "1/3", "2/3", 0.0945], ["O", "2d", "1/3", "2/3", 0.4108]]}}, "values": {"formation_energy_eV_per_atom": -1.952, "energy_above_hull_meV_per_atom": 42, "band_gap_eV": 0.91, "gap_is_direct": false, "least_direct_gap_eV": 1.28, "density_g_per_cm3": 6.69, "volume_Å3_per_atom": 14.52, "magnetic_order_without_4f_moments": "none", "dimensions_of_bonding": 3, "is_polar": false, "nearest_neighbours_Å": {"Cu–O": 1.81, "In–O": 2.22, "Dy–O": 2.25}, "neighbours": {"Dy": "6 O at 2.25 Å [DyO₆ octahedron, angles 81 to 99°]", "Cu": "2 O at 1.81 and 1.82 Å (180° apart)", "In": "6 O at 2.22 Å [InO₆ octahedron, angles 79 to 101°]", "O1": "1 Cu at 1.81 Å and 3 Dy at 2.25 Å", "O2": "1 Cu at 1.82 Å and 3 In at 2.22 Å"}, "shortest_distances_of_other_pairs_Å": {"Dy–Dy": 3.43, "Cu–Cu": 3.43, "In–In": 3.43, "Cu–In": 3.45, "Dy–Cu": 3.5}, "lowest_mixture_of_other_formulas": [{"formula": "Dy2O3", "space_group": "Ia-3", "share_of_atoms": 0.312, "formation_energy_eV_per_atom": -3.911, "structure_is_from": "the Materials Project"}, {"formula": "In2O3", "space_group": "Ia-3", "share_of_atoms": 0.312, "formation_energy_eV_per_atom": -1.851, "structure_is_from": "the Materials Project"}, {"formula": "CuO", "space_group": "C2/c", "share_of_atoms": 0.25, "formation_energy_eV_per_atom": -0.771, "structure_is_from": "the Materials Project"}, {"formula": "Cu", "share_of_atoms": 0.125}], "energy_above_that_mixture_meV_per_atom": 42}, "notes_on_the_results": {"notes": ["Through its 6 O, Dy shares edges with 6 Dy. Through its 6 O, In shares edges with 6 In. That count leaves out Cu.", "The formation energy is relative to hcp Dy (taken without spin, though weak 5d moments would lower that metal by about 20 meV per atom in r²SCAN with 4f frozen), fcc Cu, tetragonal In and O₂ molecules.", "No lower state came from starting with parallel or opposed spins.", "The band gap is indirect, from a point near k = (0.35, 0.31, 0.5) to Γ. The least direct gap lies at Γ. Here k is in the reciprocal axes of the conventional cell."]}, "run_times": {"relaxation_and_ground_state": ["The learned potential PET-OMat, first guess at the structure, which DFT may not use (8 atoms): 11 s on 4 vCPUs (AMD EPYC).", "Our DFT code, r²SCAN single point, 5 runs (8 atoms): from 5 s (144 k-points, light settings) to 17 s (576 k-points) on 4 vCPUs (Intel Xeon), summing to 52 s.", "Our DFT code, r²SCAN relaxation (8 atoms, 225 k-points, 5 steps): 27 s on 4 vCPUs (Intel Xeon).", "Our DFT code, r²SCAN single point with band energies, 2 runs (8 atoms, 225 k-points): 16 s (bands at 17 k-points) and 17 s (bands at 147 k-points) on 4 vCPUs (Intel Xeon).", "Together these used 8.2 vCPU-minutes."]}}